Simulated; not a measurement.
{"subject": "Diffusion of Zr in place of Si, with one Si vacancy, along the Σ11 (113)[1-10] symmetric tilt boundary of CoSi2 (fluorite)", "series": ["Vacancies, alone or with a guest, diffusing along the Σ11 (113)[1-10] symmetric tilt boundary of CoSi2 (fluorite), in which the moving element changes", "Diffusion of Zr in place of Si, with one Si vacancy, along grain boundaries of CoSi2 (fluorite), in which the boundary changes"], "method": "Plane-wave PAW r²SCAN, at a cutoff of 510 eV, with no spin–orbit coupling, zero-point energy, tunnelling or entropy. The periodic cell has 180 sites and one defect, 8.4 Å from its images. Its size is fixed, as are the atoms at its second boundary, 12.1 Å away. The perfect crystal's cell has 96 sites, and meshes that are about as dense. A learned potential proposed the defect's forms and the hops between them, some of several atoms at once, within about 4.5 Å of the boundary. An optimiser of ours then relaxed on r²SCAN's forces the forms that might be lowest, and the forms and saddles of the lowest routes, aiming at 0.03 eV/Å, on 4 k-points and with a Gaussian smearing of 0.25 eV. Those runs had no spin. It passed by those of the host's hops that the potential, corrected by the case's DFT results, put about 0.3 eV or more under their route's top. Hops in which atoms pass from site to site in a ring round the cell, or that take an antisite about half its width from the rest of the defect, were left out. Each relaxed hop was traced from end to end, in steps that move no atom by more than about 1 Å, so a short one may have no points but its ends and its top. No frequencies were calculated. Each energy is a single point on 25 k-points, with a search for lower electronic states, extrapolated from a smearing of 0.15 eV. There the program solves a few k-points and interpolates to the rest, and the search's trials take a coarser mesh. The other methods are such single points on r²SCAN's deciding structures, on 25 k-points, scaled to their own volume of CoSi2: PBEsol (390 eV, lengths × 0.9993) and RPBE (390 eV, lengths × 1.0144). Lengths, charges and moments are r²SCAN's. A route is a chain of hops that carries Zr on without end, at least partly along the named direction, and its migration barrier is its highest point over that defect's lowest form. A guest and its vacancy or extra atom travel together, within about half the cell's width, so routes on which they part are left out. Of the host's atoms only Si was sent from site to site, so forms and routes with antisites weren't sought, though any that turned up count. They could raise or lower the barrier. Each migration barrier counts from the lowest state in its own cell, so where the boundary binds the mover it can have a higher one than the crystal and still carry more.", "known_errors": "In random cases without a gap, a second search, twice as hard and on another potential, changed the easiest direction's value by 0.03 eV on average (2% of the mean value), and by over 0.1 eV in 4 of 32, and the other direction's by 0.02 eV on average (1% of the mean value), and by over 0.1 eV in 3 of 32. In tests, mostly of metals' grain boundaries, a new search in a cell of about twice the area changed the easiest direction's value by 0.15 eV on average (8% of the mean value), and by over 0.1 eV in 7 of 12, and the other direction's by 0.13 eV on average (6% of the mean value), and by over 0.1 eV in 3 of 11. One ordered boundary or interface at 0 K isn't a real one, which is more disordered and has many routes. ", "lab_check": "Too few measurements could be compared to pass or fail our migration barriers in conducting compounds. The mean error of r²SCAN was 1.56 eV for 3 loosely measured activation energies of guests in films of TiN (205% of their size, with all of ours too high). Such measurements disagree widely, and a film may have open gaps between its grains.", "clean_boundary": {"method": "r²SCAN", "crystal": "fluorite", "sigma": 11, "disorientation_deg": 50.48, "energy_J_m2": 1.024, "excess_volume_A": 0.06, "roomiest_hole_radius_A": 2.29, "roomiest_hole_radius_in_the_bulk_A": 2.3, "repeat_in_coincidence_cells": 2, "found_by": "A search of 2,272 trials on interatomic potentials, ranked by the learned PET-MAD, varied the grains' slide, the boundary's number of atoms and its repeat, at the crystal's composition. r²SCAN relaxed the lowest candidates, and this is the lowest of those that ended soundly, or the simplest that ties with it."}, "doubts": ["At the boundary a lone Si vacancy's lowest form has antisites in r²SCAN. Those weren't sought systematically beside the guest, so the pair may be only metastable, and its values don't compare with that vacancy's.", "Some of these results are doubtful; see the notes after them."], "in_the_perfect_crystal": [{"defect": "Zr in place of Si, with one Si vacancy", "searched": {"PET-MAD": {"starts": 109, "forms": 20, "paths": 50}, "r²SCAN": {"forms": 4, "paths": 2, "further_tops_looked_at": 1}}, "forms": [{"form": "A", "Zr": {"neighbours_A": {"Co": [2.48, 2.54, 2.93, 2.93], "Si": [2.62, 2.62, 3.0, 3.01, 3.07, 3.07]}, "next_atom_beyond_those_A": 3.44, "Voronoi_volume_A3": 17.6, "from_the_nearest_Si_site_A": 1.5, "Bader_charge_e": 1.57}, "emptiest_Si_site_before_it_was_emptied": {"neighbours_A": {"Co": [2.3, 2.3, 2.3, 2.3], "Si": [2.66, 2.66, 2.66, 2.66, 2.66, 2.66]}, "next_atom_beyond_those_A": 3.76, "Voronoi_volume_A3": 13.5}, "nearest_atom_to_that_site_now_A": 1.51, "Zr_to_that_A": 1.51, "host_atoms_well_off_their_sites": 1, "over_the_lowest_form_eV": {"r²SCAN": 0.0}}, {"form": "B", "Zr": {"neighbours_A": {"Co": [2.34, 2.34]}, "next_atom_beyond_those_A": 2.65, "Voronoi_volume_A3": 17.3, "from_the_nearest_Si_site_A": 0.6, "Bader_charge_e": 1.57}, "emptiest_Si_site_before_it_was_emptied": {"neighbours_A": {"Co": [2.3, 2.3, 2.3, 2.3], "Si": [2.66, 2.66, 2.66, 2.66, 2.66, 2.66]}, "next_atom_beyond_those_A": 3.76, "Voronoi_volume_A3": 13.5}, "nearest_atom_to_that_site_now_A": 2.06, "Zr_to_that_A": 2.06, "over_the_lowest_form_eV": {"r²SCAN": 0.22}}, {"form": "C", "Zr": {"neighbours_A": {"Co": [2.49, 2.49, 2.53, 2.59], "Si": [2.68, 2.68, 2.71, 2.86, 2.87, 2.87]}, "next_atom_beyond_those_A": 3.35, "Voronoi_volume_A3": 15.9, "from_the_nearest_Si_site_A": 0.34, "Bader_charge_e": 1.54, "moment_muB": -0.03}, "emptiest_Si_site_before_it_was_emptied": {"neighbours_A": {"Co": [2.3, 2.3, 2.3, 2.3], "Si": [2.66, 2.66, 2.66, 2.66, 2.66, 2.66]}, "next_atom_beyond_those_A": 3.76, "Voronoi_volume_A3": 13.5}, "nearest_atom_to_that_site_now_A": 1.11, "Zr_to_that_A": 3.48, "host_atoms_well_off_their_sites": 1, "over_the_lowest_form_eV": {"r²SCAN": 0.75}}], "main_hops": [{"hop": 1, "between_forms": ["B", "B"], "atoms_that_move_A": [["Zr", 1.46]], "Zr_at_the_top": {"neighbours_A": {"Co": [2.33, 2.33]}, "next_atom_beyond_those_A": 3.01, "Voronoi_volume_A3": 17.9, "Bader_charge_e": 1.63}, "top_over_its_two_ends_eV": {"r²SCAN": [0.25, 0.25]}, "top_over_the_lowest_form_eV": {"r²SCAN": 0.48}}, {"hop": 2, "between_forms": ["B", "C"], "atoms_that_move_A": [["Si", 2.76], ["Co", 1.23]], "Si_at_the_top": {"neighbours_A": {"Co": [2.13, 2.16]}, "next_atom_beyond_those_A": 2.44, "Voronoi_volume_A3": 15.0, "Bader_charge_e": 0.57}, "top_over_its_two_ends_eV": {"r²SCAN": [1.75, 1.23]}, "top_over_the_lowest_form_eV": {"r²SCAN": 1.98}}], "lowest_route_in_any_direction": {"hops_in_a_repeat": 6, "repeat_A": 3.76, "highest_hop": 2, "migration_barrier_eV": {"r²SCAN": 1.98, "PBEsol": 1.9, "RPBE": 1.61}}}], "at_the_boundary": [{"defect": "Zr in place of Si, with one Si vacancy", "searched": {"PET-MAD": {"starts": 700, "forms": 313, "paths": 349}, "r²SCAN": {"forms": 30, "paths": 22, "further_tops_looked_at": 12}}, "forms": [{"form": "A", "Zr": {"height_A": 0.15, "neighbours_A": {"Co": [2.52, 2.68, 2.68, 2.78, 2.93, 2.93], "Si": [2.65, 2.66, 2.84, 2.85, 2.87, 2.91, 3.17]}, "next_atom_beyond_those_A": 3.64, "Voronoi_volume_A3": 15.9, "from_the_nearest_Si_site_A": 1.0}, "emptiest_Si_site_before_it_was_emptied": {"height_A": 1.13, "neighbours_A": {"Co": [2.2, 2.22, 2.46, 2.47], "Si": [2.27, 2.46, 2.52, 2.63, 2.68, 2.71]}, "next_atom_beyond_those_A": 3.42, "Voronoi_volume_A3": 12.1}, "nearest_atom_to_that_site_now_A": 1.28, "Zr_to_that_A": 1.28, "over_the_lowest_form_eV": {"r²SCAN": 0.0}}, {"form": "B", "Zr": {"height_A": 1.19, "neighbours_A": {"Co": [2.48, 2.53, 2.54, 2.56], "Si": [2.68, 2.75, 2.79, 2.8, 2.81, 3.0]}, "next_atom_beyond_those_A": 3.52, "Voronoi_volume_A3": 16.2, "from_the_nearest_Si_site_A": 0.2}, "emptiest_Si_site_before_it_was_emptied": {"height_A": 1.13, "neighbours_A": {"Co": [2.21, 2.22, 2.53], "Si": [2.24, 2.51, 2.53, 2.62, 2.77, 2.78]}, "next_atom_beyond_those_A": 3.57, "Voronoi_volume_A3": 13.5}, "nearest_atom_to_that_site_now_A": 1.71, "Zr_to_that_A": 3.51, "over_the_lowest_form_eV": {"r²SCAN": 1.88}}, {"form": "C", "Zr": {"height_A": 0.56, "neighbours_A": {"Si": [2.6, 2.62, 2.68, 2.8, 2.84, 2.88, 2.91, 3.09], "Co": [2.7, 2.77, 2.88, 2.88]}, "next_atom_beyond_those_A": 3.37, "Voronoi_volume_A3": 16.2, "from_the_nearest_Si_site_A": 1.96}, "emptiest_Si_site_before_it_was_emptied": {"height_A": 1.13, "neighbours_A": {"Co": [2.2, 2.22, 2.46, 2.47], "Si": [2.27, 2.46, 2.52, 2.63, 2.68, 2.71]}, "next_atom_beyond_those_A": 3.42, "Voronoi_volume_A3": 12.1}, "nearest_atom_to_that_site_now_A": 2.09, "Zr_to_that_A": 4.27, "over_the_lowest_form_eV": {"r²SCAN": 2.09}}, {"form": "D", "Zr": {"height_A": 2.23, "neighbours_A": {"Co": [2.48, 2.56, 2.79, 2.87, 2.99, 3.15], "Si": [2.57, 2.62, 2.66, 2.69, 2.71, 2.84, 2.93, 3.05]}, "next_atom_beyond_those_A": 3.68, "Voronoi_volume_A3": 14.4, "from_the_nearest_Si_site_A": 1.4}, "emptiest_Si_site_before_it_was_emptied": {"height_A": 1.13, "neighbours_A": {"Co": [2.2, 2.22, 2.46, 2.47], "Si": [2.27, 2.46, 2.52, 2.63, 2.68, 2.71]}, "next_atom_beyond_those_A": 3.42, "Voronoi_volume_A3": 12.1}, "nearest_atom_to_that_site_now_A": 1.98, "Zr_to_that_A": 4.09, "over_the_lowest_form_eV": {"r²SCAN": 2.11}}, {"form": "E", "Zr": {"height_A": 2.27, "neighbours_A": {"Co": [2.58, 2.61, 2.68, 2.78, 2.79, 3.16], "Si": [2.61, 2.65, 2.66, 2.69, 2.72, 2.77, 3.29]}, "next_atom_beyond_those_A": 3.76, "Voronoi_volume_A3": 15.0, "from_the_nearest_Si_site_A": 1.61}, "emptiest_Si_site_before_it_was_emptied": {"height_A": 2.29, "neighbours_A": {"Co": [2.28, 2.29, 2.3, 2.64], "Si": [2.57, 2.6, 2.6, 2.68, 2.74, 2.75]}, "next_atom_beyond_those_A": 3.49, "Voronoi_volume_A3": 13.8}, "nearest_atom_to_that_site_now_A": 2.18, "Zr_to_that_A": 2.18, "host_atoms_well_off_their_sites": 1, "over_the_lowest_form_eV": {"r²SCAN": 2.48}}], "main_hops": [{"hop": 1, "between_forms": ["one that isn't listed", "one that isn't listed"], "atoms_that_move_A": [["Si", 3.42], ["Zr", 1.98]], "Zr_at_the_top": {"height_A": 2.44, "neighbours_A": {"Si": [2.57, 2.57, 2.59, 2.61, 2.63, 2.67, 2.71], "Co": [2.58, 2.6, 2.71, 2.74, 2.88, 2.96]}, "next_atom_beyond_those_A": 3.9, "Voronoi_volume_A3": 13.7}, "top_over_the_lowest_form_eV": {"r²SCAN": 3.27}}, {"hop": 2, "between_forms": ["one that isn't listed", "one that isn't listed"], "atoms_that_move_A": [["Si", 3.42], ["Zr", 1.99]], "Zr_at_the_top": {"height_A": 2.43, "neighbours_A": {"Si": [2.57, 2.57, 2.59, 2.61, 2.63, 2.69, 2.71], "Co": [2.57, 2.64, 2.73, 2.75, 2.86, 2.96]}, "next_atom_beyond_those_A": 3.97, "Voronoi_volume_A3": 13.9}, "top_over_the_lowest_form_eV": {"r²SCAN": 3.28}}, {"hop": 3, "between_forms": ["one that isn't listed", "one that isn't listed"], "atoms_that_move_A": [["Si", 3.23], ["Zr", 1.86]], "Zr_at_the_top": {"height_A": 2.48, "neighbours_A": {"Si": [2.56, 2.59, 2.6, 2.62, 2.63, 2.69, 2.73], "Co": [2.57, 2.61, 2.74, 2.75, 2.95, 3.01]}, "next_atom_beyond_those_A": 3.59, "Voronoi_volume_A3": 14.0}, "top_over_the_lowest_form_eV": {"r²SCAN": 3.32}}, {"hop": 4, "between_forms": ["E", "B"], "atoms_that_move_A": [["Si", 2.82], ["Zr", 2.29], ["Si", 1.34], ["Si", 1.14]], "Zr_at_the_top": {"height_A": 2.19, "neighbours_A": {"Co": [2.49, 2.66, 2.75, 2.79, 3.06, 3.17], "Si": [2.59, 2.64, 2.65, 2.67, 2.84, 2.87, 3.15]}, "next_atom_beyond_those_A": 3.65, "Voronoi_volume_A3": 15.7}, "top_over_its_two_ends_eV": {"r²SCAN": [0.88, 1.48]}, "top_over_the_lowest_form_eV": {"r²SCAN": 3.36}}, {"hop": 5, "between_forms": ["D", "C"], "atoms_that_move_A": [["Zr", 3.21], ["Si", 0.83]], "Zr_at_the_top": {"height_A": 1.06, "neighbours_A": {"Co": [2.39, 2.46, 2.62], "Si": [2.51, 2.71, 2.73, 2.74, 2.89, 2.96]}, "next_atom_beyond_those_A": 3.23, "Voronoi_volume_A3": 16.2, "moment_muB": 0.01}, "top_over_its_two_ends_eV": {"r²SCAN": [1.29, 1.31]}, "top_over_the_lowest_form_eV": {"r²SCAN": 3.4}}, {"hop": 6, "between_forms": ["one that isn't listed", "one that isn't listed"], "atoms_that_move_A": [["Si", 2.56], ["Si", 1.1], ["Zr", 0.92]], "Zr_at_the_top": {"height_A": 1.18, "neighbours_A": {"Co": [2.6, 2.62, 2.64, 2.64, 2.65], "Si": [2.66, 2.77, 2.82, 2.89, 2.91, 3.03, 3.07, 3.1]}, "next_atom_beyond_those_A": 3.6, "Voronoi_volume_A3": 16.0}, "top_over_the_lowest_form_eV": {"r²SCAN": 3.42}}], "lowest_route_along_[1-10]": {"hops_in_a_repeat": 14, "repeat_A": {"[1-10]": 7.52, "[33-2]": 0.0}, "highest_hop": 4, "migration_barrier_eV": {"r²SCAN": 3.36, "PBEsol": 3.1, "RPBE": 2.84}}, "lowest_route_along_[33-2]": {"hops_in_a_repeat": 23, "repeat_A": {"[1-10]": 5.64, "[33-2]": 6.23}, "highest_hop": 6, "migration_barrier_eV": {"r²SCAN": 3.42, "PBEsol": 3.35, "RPBE": 3.03}}}], "result": {"in the perfect crystal": {"migration_barrier_eV": {"r²SCAN": 1.98, "PBEsol": 1.9, "RPBE": 1.61}}, "along [1-10]": {"migration_barrier_eV": {"r²SCAN": 3.36, "PBEsol": 3.1, "RPBE": 2.84}}, "along [33-2]": {"migration_barrier_eV": {"r²SCAN": 3.42, "PBEsol": 3.35, "RPBE": 3.03}}, "segregation_energy_eV_negative_if_bound": {"r²SCAN": -3.45, "PBEsol": -3.29, "RPBE": -3.02}, "easiest_top_over_the_lowest_state_in_the_perfect_crystal_eV": {"r²SCAN": -0.08, "PBEsol": -0.19, "RPBE": -0.18}, "easiest_direction_less_the_perfect_crystal_eV": {"r²SCAN": 1.38, "PBEsol": 1.19, "RPBE": 1.23}, "agreement": "The methods agree on the sign. In r²SCAN, PBEsol and RPBE the migration barrier is higher along the boundary. They span 0.19 eV, or 14% of the largest.", "with_the_segregation_energy_counted": {"about": "That difference plus the segregation energy is the change in the activation energy of the flux that this defect carries, while it's dilute and in equilibrium with the perfect crystal. A strongly bound one soon fills its sites, and then gains less. Another defect may carry more.", "easiest_direction_less_the_perfect_crystal_eV": {"r²SCAN": -2.06, "PBEsol": -2.1, "RPBE": -1.79}, "agreement": "The methods agree on the sign. In r²SCAN, PBEsol and RPBE that flux has a lower activation energy along the boundary. They span 0.31 eV, or 15% of the largest."}, "log10_rates": {"about": "The common logarithm of (kT/h) exp(−E/kT), per second, with that migration barrier as E. The prefactor is assumed, and entropies and correlation are left out, so it may be off by a few powers of ten. It's for a defect that is already there.", "at_100_C": {"easiest direction": {"r²SCAN": -32.5, "PBEsol": -29.0, "RPBE": -25.5, "spread": 7.0}, "perfect crystal": {"r²SCAN": -13.9, "PBEsol": -12.8, "RPBE": -8.9, "spread": 5.0}}, "at_400_C": {"easiest direction": {"r²SCAN": -12.0, "PBEsol": -10.1, "RPBE": -8.1, "spread": 3.9}, "perfect crystal": {"r²SCAN": -1.7, "PBEsol": -1.1, "RPBE": 1.1, "spread": 2.8}}}}, "structures": {"of": "Zr in place of Si, with one Si vacancy, at the boundary, relaxed in r²SCAN", "cell_A": [[9.3966, 6.233, 0.0], [-5.638, 6.233, 0.0], [0.0, 0.0, 24.167]], "boundary_at_z_A": 12.08, "symbols": "Co Co Co Co Co Co Si Si Si Si Si Si Si Si Si Si Si Si Si Si Si Si Si Si Si Si Co Co Co Co Co Co Co Co Co Co Co Co Co Co Co Co Co Co Co Co Co Co Co Co Co Co Co Co Co Co Co Co Co Co Co Co Co Co Co Co Co Co Co Co Co Co Co Co Co Co Co Co Co Co Si Si Si Si Si Si Si Si Si Si Si Si Si Si Si Si Si Si Si Si Si Si Si Si Si Si Si Si Si Si Si Si Si Si Si Si Si Si Si Si Si Si Si Si Si Si Si Si Si Si Si Si Si Si Si Si Si Si Si Si Si Si Si Si Si Si Si Si Si Si Si Si Si Si Si Si Si Si Si Si Si Si Si Si Si Si Si Si Si Si Si Si Si Si Si Si Si Si Zr", "lowest_form_A": [[7.51, 2.23, 22.85], [1.81, 0.6, 24.09], [5.7, 0.65, 24.14], [9.39, 8.46, 22.85], [3.69, 6.83, 24.09], [7.58, 6.89, 24.14], [5.77, 3.02, 0.04], [1.75, 3.0, 0.04], [3.74, 4.72, 1.1], [7.53, 4.78, 1.14], [3.75, 0.21, 1.38], [7.53, 0.15, 1.49], [1.9, 6.19, 22.57], [3.75, 0.09, 22.69], [7.52, 4.69, 23.04], [3.75, 4.53, 23.04], [7.65, 9.26, 0.04], [3.63, 9.23, 0.04], [5.62, 10.95, 1.1], [9.41, 11.02, 1.14], [5.63, 6.44, 1.38], [9.41, 6.39, 1.49], [3.78, 12.42, 22.57], [5.63, 6.33, 22.69], [9.4, 10.92, 23.04], [5.63, 10.76, 23.04], [5.64, 4.11, 2.04], [1.87, 4.04, 2.06], [3.76, 1.2, 3.46], [7.51, 1.21, 3.49], [3.75, 4.62, 5.26], [7.52, 4.63, 5.28], [1.88, 1.74, 6.77], [5.62, 1.75, 6.78], [5.63, 5.17, 8.51], [1.87, 5.16, 8.53], [7.54, 2.31, 9.98], [3.72, 2.32, 10.07], [1.88, 4.03, 10.84], [7.54, 5.59, 12.01], [3.74, 5.66, 12.05], [3.77, 2.18, 14.04], [7.54, 2.2, 14.14], [5.64, 5.03, 15.54], [1.88, 5.03, 15.55], [5.63, 1.61, 17.32], [1.88, 1.61, 17.29], [7.52, 4.5, 18.8], [3.76, 4.47, 18.84], [3.76, 1.06, 20.58], [7.51, 1.07, 20.59], [1.85, 3.91, 22.08], [5.66, 3.96, 22.09], [7.52, 10.34, 2.04], [3.75, 10.28, 2.06], [5.64, 7.44, 3.46], [9.4, 7.44, 3.5], [5.64, 10.86, 5.28], [9.39, 10.86, 5.28], [3.76, 7.97, 6.72], [7.53, 7.99, 6.79], [7.51, 11.42, 8.55], [3.78, 11.4, 8.56], [9.42, 8.57, 10.08], [5.61, 8.47, 9.98], [3.74, 10.17, 10.77], [9.46, 11.94, 12.01], [5.57, 11.58, 12.06], [5.63, 8.31, 14.15], [9.38, 8.46, 14.04], [7.5, 11.27, 15.51], [3.77, 11.27, 15.54], [7.53, 7.85, 17.32], [3.76, 7.84, 17.35], [9.4, 10.73, 18.79], [5.64, 10.72, 18.83], [5.64, 7.29, 20.58], [9.4, 7.3, 20.58], [3.73, 10.14, 22.08], [7.54, 10.2, 22.09], [5.63, 1.8, 2.29], [1.88, 1.76, 2.3], [3.76, 3.49, 3.28], [7.51, 3.49, 3.3], [1.87, 5.18, 4.06], [5.64, 5.19, 4.07], [1.88, 0.65, 4.75], [5.63, 0.65, 4.76], [3.75, 2.31, 5.57], [7.5, 2.32, 5.56], [1.88, 4.04, 6.48], [5.63, 4.05, 6.45], [3.74, 5.72, 7.26], [7.54, 5.73, 7.29], [7.51, 1.18, 7.95], [3.74, 1.2, 8.03], [1.87, 2.82, 8.8], [5.61, 2.88, 8.76], [7.45, 4.62, 9.71], [3.82, 4.59, 9.69], [7.49, 0.06, 10.5], [5.64, 6.13, 10.6], [5.64, 1.72, 10.95], [3.85, 3.39, 12.08], [7.58, 3.23, 12.11], [5.67, 1.54, 13.19], [5.64, 6.02, 13.47], [1.87, 6.09, 13.56], [3.75, 4.45, 14.38], [7.53, 4.49, 14.34], [5.62, 2.76, 15.35], [1.88, 2.71, 15.21], [7.52, 1.05, 16.13], [3.75, 1.06, 16.06], [7.53, 5.6, 16.79], [3.76, 5.58, 16.82], [5.63, 3.92, 17.62], [1.88, 3.9, 17.59], [7.51, 2.19, 18.51], [3.75, 2.18, 18.5], [5.64, 0.51, 19.32], [1.87, 0.51, 19.3], [1.87, 5.05, 20.02], [5.64, 5.05, 20.03], [7.51, 3.39, 20.75], [3.76, 3.35, 20.82], [1.95, 1.62, 21.76], [5.56, 1.65, 21.78], [7.52, 8.03, 2.3], [3.76, 8.0, 2.3], [5.65, 9.72, 3.29], [9.39, 9.72, 3.3], [3.76, 11.42, 4.06], [7.52, 11.42, 4.07], [3.76, 6.87, 4.73], [7.52, 6.89, 4.76], [5.65, 8.55, 5.56], [9.4, 8.55, 5.58], [3.76, 10.29, 6.46], [7.52, 10.29, 6.48], [5.63, 11.96, 7.28], [9.39, 11.96, 7.28], [9.41, 7.42, 8.03], [5.63, 7.4, 7.94], [3.77, 9.07, 8.68], [7.54, 9.12, 8.77], [9.31, 10.86, 9.74], [5.73, 10.79, 9.75], [9.51, 6.29, 10.6], [7.44, 12.46, 10.64], [3.76, 7.78, 10.94], [7.52, 7.86, 10.94], [5.58, 9.31, 12.12], [9.32, 9.66, 12.08], [7.51, 7.72, 13.18], [3.75, 7.71, 13.23], [7.48, 12.31, 13.45], [3.8, 12.34, 13.53], [5.64, 10.64, 14.32], [9.39, 10.73, 14.36], [7.52, 8.99, 15.33], [3.78, 8.99, 15.38], [9.41, 7.3, 16.05], [5.64, 7.27, 16.16], [9.38, 11.83, 16.79], [5.64, 11.82, 16.8], [7.51, 10.16, 17.61], [3.77, 10.15, 17.62], [9.41, 8.42, 18.49], [5.65, 8.42, 18.52], [7.53, 6.74, 19.32], [3.75, 6.73, 19.34], [3.76, 11.29, 20.03], [7.53, 11.28, 20.02], [9.39, 9.62, 20.75], [5.64, 9.59, 20.82], [3.83, 7.86, 21.76], [7.44, 7.88, 21.77], [1.87, 1.63, 12.23]], "top_of_the_easiest_route_A": [[7.51, 2.23, 22.85], [1.81, 0.6, 24.09], [5.7, 0.65, 24.14], [9.39, 8.46, 22.85], [3.69, 6.83, 24.09], [7.58, 6.89, 24.14], [5.77, 3.02, 0.04], [1.75, 3.0, 0.04], [3.74, 4.72, 1.1], [7.53, 4.78, 1.14], [3.75, 0.21, 1.38], [7.53, 0.15, 1.49], [1.9, 6.19, 22.57], [3.75, 0.09, 22.69], [7.52, 4.69, 23.04], [3.75, 4.53, 23.04], [7.65, 9.26, 0.04], [3.63, 9.23, 0.04], [5.62, 10.95, 1.1], [9.41, 11.02, 1.14], [5.63, 6.44, 1.38], [9.41, 6.39, 1.49], [3.78, 12.42, 22.57], [5.63, 6.33, 22.69], [9.4, 10.92, 23.04], [5.63, 10.76, 23.04], [5.65, 4.11, 2.03], [1.87, 4.04, 2.05], [3.78, 1.2, 3.45], [7.53, 1.2, 3.49], [3.8, 4.61, 5.25], [7.55, 4.62, 5.26], [1.95, 1.72, 6.75], [5.68, 1.74, 6.77], [5.7, 5.17, 8.49], [1.96, 5.13, 8.48], [7.56, 2.3, 10.02], [3.86, 2.26, 10.1], [2.0, 3.98, 10.75], [7.65, 5.65, 12.0], [3.81, 5.61, 11.96], [3.66, 2.4, 14.26], [7.46, 2.22, 14.08], [5.65, 5.19, 15.52], [1.87, 5.04, 15.51], [5.6, 1.64, 17.26], [1.8, 1.6, 17.38], [7.49, 4.51, 18.81], [3.74, 4.5, 18.82], [3.75, 1.07, 20.58], [7.49, 1.08, 20.58], [1.85, 3.91, 22.07], [5.66, 3.96, 22.1], [7.53, 10.34, 2.03], [3.75, 10.28, 2.06], [5.66, 7.43, 3.46], [9.42, 7.44, 3.49], [5.67, 10.84, 5.26], [9.43, 10.85, 5.26], [3.79, 7.96, 6.74], [7.57, 7.97, 6.77], [7.57, 11.39, 8.49], [3.81, 11.37, 8.52], [9.52, 8.52, 9.99], [5.69, 8.51, 10.0], [3.79, 10.16, 10.76], [9.57, 11.8, 11.82], [5.53, 11.8, 11.98], [5.58, 8.3, 14.13], [9.35, 8.48, 14.12], [7.51, 11.22, 15.54], [3.74, 11.27, 15.55], [7.48, 7.87, 17.38], [3.7, 7.87, 17.33], [9.37, 10.76, 18.81], [5.61, 10.73, 18.86], [5.62, 7.3, 20.59], [9.38, 7.31, 20.61], [3.73, 10.14, 22.08], [7.54, 10.2, 22.1], [5.65, 1.8, 2.29], [1.9, 1.76, 2.29], [3.78, 3.48, 3.27], [7.52, 3.48, 3.29], [1.91, 5.18, 4.05], [5.67, 5.19, 4.06], [1.92, 0.63, 4.73], [5.66, 0.64, 4.75], [3.81, 2.3, 5.55], [7.55, 2.31, 5.56], [1.92, 4.02, 6.42], [5.68, 4.03, 6.45], [3.82, 5.71, 7.24], [7.58, 5.72, 7.25], [7.55, 1.16, 7.97], [3.83, 1.17, 8.02], [1.98, 2.82, 8.7], [5.69, 2.84, 8.79], [7.5, 4.59, 9.68], [3.93, 4.58, 9.69], [7.54, 0.04, 10.43], [5.73, 6.16, 10.57], [1.99, 1.49, 10.99], [5.73, 1.65, 11.33], [3.71, 3.23, 12.17], [7.63, 3.28, 12.1], [1.94, 1.41, 13.28], [5.68, 6.05, 13.37], [1.99, 5.98, 13.35], [3.81, 4.62, 14.31], [7.51, 4.51, 14.33], [5.64, 2.98, 15.34], [1.76, 2.77, 15.44], [7.5, 1.08, 16.11], [3.6, 1.07, 16.2], [7.51, 5.63, 16.82], [3.72, 5.61, 16.8], [5.62, 3.96, 17.62], [1.85, 3.94, 17.64], [7.46, 2.21, 18.5], [3.73, 2.19, 18.52], [5.62, 0.54, 19.29], [1.84, 0.51, 19.36], [1.86, 5.06, 20.03], [5.62, 5.06, 20.04], [7.5, 3.39, 20.76], [3.76, 3.36, 20.81], [1.95, 1.63, 21.77], [5.55, 1.65, 21.78], [7.53, 8.03, 2.29], [3.78, 8.0, 2.29], [5.66, 9.71, 3.28], [9.4, 9.71, 3.29], [3.79, 11.41, 4.05], [7.55, 11.42, 4.06], [3.79, 6.86, 4.73], [7.54, 6.88, 4.75], [5.68, 8.54, 5.56], [9.45, 8.54, 5.56], [3.8, 10.26, 6.43], [7.55, 10.27, 6.44], [5.68, 11.94, 7.26], [9.46, 11.94, 7.26], [9.46, 7.39, 7.96], [5.68, 7.4, 7.95], [3.8, 9.06, 8.68], [7.59, 9.11, 8.74], [9.4, 10.81, 9.64], [5.78, 10.82, 9.71], [9.45, 6.25, 10.5], [7.63, 12.37, 10.61], [3.81, 7.77, 10.92], [7.61, 7.92, 10.94], [5.67, 9.45, 12.12], [9.75, 9.38, 12.08], [7.5, 7.75, 13.18], [3.7, 7.73, 13.18], [8.24, 10.67, 13.45], [3.79, 12.36, 13.57], [5.62, 10.65, 14.36], [7.45, 8.94, 15.39], [3.72, 9.0, 15.34], [9.34, 7.3, 16.13], [5.6, 7.35, 16.2], [9.4, 11.82, 16.81], [5.62, 11.8, 16.82], [7.48, 10.17, 17.64], [3.74, 10.17, 17.64], [9.36, 8.43, 18.55], [5.59, 8.43, 18.54], [7.5, 6.75, 19.35], [3.72, 6.75, 19.33], [3.73, 11.3, 20.04], [7.5, 11.3, 20.04], [9.38, 9.63, 20.76], [5.64, 9.59, 20.83], [3.82, 7.86, 21.76], [7.42, 7.88, 21.79], [5.36, 0.59, 14.27]]}, "notes_on_the_results": {"doubts": ["For Zr in place of Si, with one Si vacancy, at the boundary: its highest hop along [1-10] moves 4 atoms at once, by 7.6 Å in all, in a cell only 8.4 Å wide, so its barrier may depend on that width."]}, "run_times": ["search for forms and paths on the learned potential PET-MAD, 2 runs (95 to 179 atoms): 31 to 17,555 s each on 16 vCPUs (AMD EPYC 9755).", "r²SCAN relaxations of forms, paths and saddles in the DFT code, 16 runs (95 to 179 atoms): 10 to 156 s each on one H100.", "force constants on the learned potential PET-MAD, from which DFT's optimiser starts, 13 runs (95 to 179 atoms): 48 to 497 s each on 8 vCPUs (AMD EPYC 9755).", "search for forms and paths on the learned potential PET-MAD, 13 runs (95 to 179 atoms): 1 to 1,620 s each on 8 vCPUs (AMD EPYC 9755).", "r²SCAN single point, with a search for lower electronic states, in the DFT code, 13 runs (95 to 180 atoms): 42 to 90 s each on one H100.", "PBEsol stresses of the perfect crystal, for its lattice, in the DFT code (3 atoms): 6 s on 16 vCPUs (AMD EPYC).", "PBEsol single point, with a search for lower electronic states, in the DFT code, 5 runs (179 to 180 atoms): 24 to 32 s each on one H100.", "RPBE stresses of the perfect crystal, for its lattice, in the DFT code (3 atoms): 6 s on 16 vCPUs (AMD EPYC).", "RPBE single point, with a search for lower electronic states, in the DFT code, 4 runs (179 atoms): 25 to 39 s each on one H100.", "RPBE single point, with a search for lower electronic states, in the DFT code (180 atoms): 26 s on one H200.", "r²SCAN relaxations of forms, paths and saddles in the DFT code, 5 runs (95 atoms): 344 to 1,151 s each on 8 vCPUs (AMD EPYC 9755).", "r²SCAN single point, with a search for lower electronic states, in the DFT code, 5 runs (95 to 96 atoms): 340 to 936 s each on 8 vCPUs (AMD EPYC, AMD EPYC 9755).", "r²SCAN single point, with a search for lower electronic states, in the DFT code, in which at least one calculation stopped for want of memory (95 atoms): 882 s on 8 vCPUs (AMD EPYC 9755).", "PBEsol single point, with a search for lower electronic states, in the DFT code, 3 runs (95 to 96 atoms): 149 to 285 s each on 8 vCPUs (AMD EPYC, AMD EPYC 9755).", "RPBE single point, with a search for lower electronic states, in the DFT code, 3 runs (95 to 96 atoms): 137 to 385 s each on 8 vCPUs (AMD EPYC, AMD EPYC 9755)."]}